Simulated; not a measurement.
{"material": "amorphous SiO₂/largely crystalline HfO₂ with an oxide layer of 75% Ga and 25% W", "family": "dipole layers between amorphous silica and largely crystalline hafnia", "design": {"dopant": "W", "codopant": "Ga", "share": 75}, "added_cations_1e14_per_cm2": {"Ga": 5.44, "W": 1.81}, "method": "Learned potentials made this structure. NEP89 quenched the two films, and PET-MAD relaxed them, and then, with every mass set to 25 u, melted the middle of the stack at 5000 K, held it at 3200 K for 4.5 ps, cooled it to 1400 K in 9 ps and then to 100 K, and relaxed it. r²SCAN at 500 eV (PAW, Γ point, dipole correction) then relaxed it for up to 12 steps, towards 0.12 eV/Å. Atoms tagged 0 stayed where the potentials put them, and those tagged 2 moved as one body. The undoped stacks' and crystalline oxides' values were calculated beforehand in the DFT code, with the same PAW files. A threshold shift is the vacuum step of a blank, which is the same stack with a layer of HfO₂, less this stack's.", "check_against_measurements": "This method missed its check: for six elements, differences between mean shifts were 0.32 V off, where 0.25 was allowed and predicting no change gives 0.44. That supports a large change's direction, and not its size. The other quantities are unchecked. No measured shift was compared for Ga. No measured shift was compared for W.", "limits": "There is no silicon channel, gate metal or fixed charge, and the layer was put at the interface by hand. The potentials have no explicit long-range electrostatics. PET-MAD's energies favour large dipoles more than r²SCAN's do, so it probably exaggerates differences between layers. The slab's free faces can set its gap. The melt's height is fixed by an assumed volume for each oxide, which the added thickness mostly repeats.", "note": "This is one small glass. Its step scatters from glass to glass by 0.6 to 1.2 V, depending on the layer, so only the mean of many is a prediction. A state's shares are as the DFT code divides it among the atoms, and another division would give other shares.", "zero_of_the_shifts": "The blank only adds HfO₂ to HfO₂, which should shift nothing, yet its vacuum step lies 0.26 ± 0.05 V from that of the stack with no layer, for an unknown cause. So the zero of these shifts is unsure by about that much, and those from the blank were mostly more negative than the measured ones.", "threshold_shift_of_all_cells_V": {"mean": 0.185, "standard_error": 0.071, "cells": 127, "mean_from_the_stack_with_no_layer": 0.453}, "r2SCAN": {"vacuum_step_hafnia_less_silica_eV": -2.286, "slab_gap_eV": 3.542, "highest_filled_state_shares": {"Si": 0.0, "O": 0.93, "Hf": 0.07, "W": 0.0, "Ga": 0.0}, "lowest_empty_state_shares": {"Si": 0.0, "O": 0.46, "Hf": 0.5, "W": 0.0, "Ga": 0.04}, "threshold_shift_V": 0.746, "largest_force_left_eV_per_angstrom": 0.08, "dopants": {"Ga": {"effective_coordination_number": 4.1, "oxygen_bond_angstrom": 1.885, "share_of_its_oxygens_on_Si": 0.16, "share_of_its_oxygens_on_Hf": 0.76}, "W": {"effective_coordination_number": 4.82, "oxygen_bond_angstrom": 1.859, "share_of_its_oxygens_on_Si": 0.11, "share_of_its_oxygens_on_Hf": 0.56}}, "Si_O_Si_bridges": 45, "oxygens_on_one_Si": 6, "O_O_bonds": 0}, "structure_from_the_learned_potentials": {"cell_angstrom": [10.5, 10.5, 30.0], "elements": "Si O Si O O O O Si Si Si O Si Si O O O O O Si O O O Si Si O O Si O O Si Si O Si O O O O O Si O O Si O O O O O Si Si O O O O Si Si O O O O O O Si Si O O O O Si O Si O O O Hf Hf O Hf Hf O Hf Hf O O O O O O O O O Hf Hf Hf O O O O O O O Hf Hf Hf Hf O O O O Hf O O O Hf O O Hf O O O O O Hf O O O O O Hf O O O O Hf O Hf Hf Hf Hf O O O O O Hf O O O W Ga O Ga O Ga O Ga O O O O O O O Ga O O Ga W", "tags": "11111001000011011001110101010110000100111000010100101100000111001011101122211121121121111122211112121112121211111212221211212212111211111211122111111111111111111111111", "positions_angstrom": [[6.384, 6.873, 9.966], [1.111, 7.976, 15.603], [1.823, 4.233, 10.906], [3.431, 1.161, 12.428], [7.18, 0.28, 10.052], [4.228, 0.771, 6.307], [3.615, 0.023, 8.662], [10.135, 6.208, 10.377], [8.544, 1.323, 6.423], [1.654, 8.799, 6.927], [7.317, 7.693, 6.404], [6.32, 3.353, 6.459], [7.663, 4.559, 11.173], [7.254, 3.275, 10.274], [10.498, 6.438, 8.848], [6.598, 5.761, 11.11], [9.012, 5.093, 10.495], [3.289, 8.769, 6.758], [4.272, 9.977, 7.277], [6.83, 8.283, 10.573], [0.568, 0.611, 12.501], [9.042, 7.76, 15.518], [1.027, 1.058, 6.138], [5.866, 2.969, 9.509], [3.034, 5.487, 8.324], [5.009, 1.968, 10.473], [7.544, 6.204, 7.047], [10.034, 7.603, 11.153], [8.376, 9.32, 8.287], [5.025, 1.276, 11.976], [7.562, 2.656, 13.356], [3.107, 3.1, 7.433], [0.102, 6.146, 7.269], [7.594, 2.522, 5.874], [7.888, 10.376, 6.007], [8.731, 1.761, 12.637], [9.104, 5.886, 6.74], [1.35, 9.315, 8.469], [1.902, 1.354, 11.839], [9.7, 0.427, 10.307], [0.882, 5.529, 11.263], [2.081, 4.222, 7.968], [1.308, 1.248, 7.744], [0.946, 4.78, 6.961], [2.177, 1.953, 5.36], [1.638, 2.977, 11.89], [8.712, 1.345, 8.068], [6.997, 9.717, 11.29], [7.343, 9.203, 7.007], [6.665, 4.953, 6.467], [6.048, 2.133, 12.934], [1.139, 9.95, 5.88], [5.634, 10.25, 11.992], [4.031, 5.482, 9.596], [8.544, 0.18, 9.191], [5.803, 9.532, 7.399], [6.145, 2.661, 7.938], [0.892, 7.412, 6.619], [7.179, 6.339, 8.626], [7.812, 4.124, 12.698], [1.441, 3.752, 9.397], [9.492, 0.514, 11.95], [2.012, 0.276, 8.855], [4.918, 3.121, 5.622], [3.275, 4.949, 10.937], [10.025, 1.533, 5.778], [1.887, 0.85, 10.318], [10.398, 6.882, 15.312], [5.12, 4.366, 9.316], [3.613, 2.255, 6.133], [4.774, 6.912, 9.689], [8.38, 9.804, 12.184], [2.036, 9.641, 22.791], [9.042, 7.97, 23.921], [0.303, 5.533, 22.313], [7.33, 3.676, 20.974], [9.054, 2.662, 21.819], [8.572, 9.292, 16.934], [9.051, 4.544, 22.818], [5.559, 2.561, 21.649], [5.467, 7.357, 19.896], [7.292, 6.725, 24.049], [0.025, 3.048, 16.379], [0.322, 6.263, 20.401], [5.54, 1.578, 23.495], [3.92, 8.882, 20.465], [5.182, 8.171, 18.168], [5.528, 5.25, 19.185], [3.702, 3.057, 18.097], [4.226, 0.363, 17.796], [3.783, 0.242, 23.328], [7.284, 0.242, 23.34], [5.539, 7.978, 23.914], [3.521, 6.224, 20.238], [3.82, 3.647, 21.203], [1.603, 7.452, 18.251], [2.08, 1.701, 19.777], [3.794, 9.164, 24.631], [8.846, 10.189, 19.737], [9.042, 1.574, 23.511], [0.277, 0.209, 19.625], [5.285, 2.196, 16.982], [1.858, 9.282, 17.103], [3.802, 5.536, 22.311], [7.43, 6.295, 20.366], [2.041, 1.578, 23.493], [5.627, 1.353, 19.833], [2.031, 7.071, 22.114], [1.631, 2.685, 17.932], [3.799, 1.2, 21.578], [6.983, 10.203, 17.83], [7.514, 7.247, 13.318], [2.063, 2.68, 21.712], [5.553, 4.55, 22.808], [7.831, 2.886, 14.932], [0.281, 0.24, 23.338], [5.533, 7.07, 22.109], [3.792, 6.723, 24.052], [5.547, 0.793, 15.718], [0.288, 9.16, 24.64], [10.32, 1.814, 18.52], [8.835, 8.105, 20.306], [7.282, 9.163, 24.64], [3.9, 5.784, 17.102], [2.052, 4.548, 22.81], [0.293, 6.719, 24.058], [7.433, 1.222, 21.547], [7.307, 5.534, 22.311], [0.287, 3.61, 21.288], [5.235, 7.33, 15.514], [4.539, 3.616, 15.646], [5.541, 9.643, 22.779], [5.284, 9.446, 16.57], [2.081, 9.772, 19.095], [0.072, 5.963, 18.404], [8.634, 3.914, 16.451], [3.783, 0.283, 19.704], [2.038, 7.973, 23.92], [7.769, 5.639, 15.992], [6.875, 8.833, 20.368], [0.132, 1.142, 21.505], [9.045, 7.067, 22.113], [9.036, 9.637, 22.794], [2.052, 7.882, 20.186], [0.05, 6.346, 13.827], [10.39, 5.675, 16.388], [0.288, 8.846, 20.631], [4.443, 5.424, 15.411], [7.236, 4.572, 19.161], [1.677, 4.603, 18.543], [3.689, 4.889, 18.733], [1.708, 0.911, 16.723], [2.71, 7.902, 14.479], [9.12, 7.577, 18.42], [7.033, 0.089, 19.672], [7.0, 8.828, 15.645], [3.38, 9.084, 15.725], [8.963, 4.652, 18.481], [10.475, 9.754, 17.649], [5.94, 5.454, 14.348], [6.988, 3.221, 17.622], [2.208, 8.232, 12.807], [0.745, 7.291, 12.462], [3.053, 6.018, 14.447], [9.042, 0.296, 15.764], [10.338, 1.192, 16.536], [7.094, 7.018, 14.944]]}, "structure_after_r2SCAN": {"cell_angstrom": [10.5, 10.5, 30.0], "elements": "Si O Si O O O O Si Si Si O Si Si O O O O O Si O O O Si Si O O Si O O Si Si O Si O O O O O Si O O Si O O O O O Si Si O O O O Si Si O O O O O O Si Si O O O O Si O Si O O O Hf Hf O Hf Hf O Hf Hf O O O O O O O O O Hf Hf Hf O O O O O O O Hf Hf Hf Hf O O O O Hf O O O Hf O O Hf O O O O O Hf O O O O O Hf O O O O Hf O Hf Hf Hf Hf O O O O O Hf O O O W Ga O Ga O Ga O Ga O O O O O O O Ga O O Ga W", "tags": "11111001000011011001110101010110000100111000010100101100000111001011101122211121121121111122211112121112121211111212221211212212111211111211122111111111111111111111111", "positions_angstrom": [[6.393, 6.84, 9.976], [0.629, 7.616, 15.808], [1.781, 4.229, 10.917], [3.384, 1.1, 12.429], [7.178, 0.262, 10.052], [4.228, 0.771, 6.307], [3.615, 0.023, 8.662], [10.033, 6.072, 10.329], [8.544, 1.323, 6.423], [1.654, 8.799, 6.927], [7.317, 7.693, 6.404], [6.32, 3.353, 6.459], [7.65, 4.456, 11.148], [7.167, 3.158, 10.32], [10.498, 6.438, 8.848], [6.66, 5.717, 11.092], [9.002, 4.857, 10.369], [3.289, 8.769, 6.758], [4.272, 9.977, 7.277], [6.819, 8.254, 10.578], [0.532, 0.603, 12.502], [8.563, 7.44, 15.688], [1.027, 1.058, 6.138], [5.801, 2.91, 9.508], [3.034, 5.487, 8.324], [4.924, 1.891, 10.437], [7.544, 6.204, 7.047], [9.694, 7.376, 11.19], [8.376, 9.32, 8.287], [4.961, 1.211, 11.941], [7.475, 2.581, 13.322], [3.107, 3.1, 7.433], [0.102, 6.146, 7.269], [7.594, 2.522, 5.874], [7.888, 10.376, 6.007], [8.677, 1.714, 12.627], [9.104, 5.886, 6.74], [1.35, 9.315, 8.469], [1.866, 1.335, 11.839], [9.693, 0.407, 10.312], [0.763, 5.462, 11.301], [2.081, 4.222, 7.968], [1.308, 1.248, 7.744], [0.946, 4.78, 6.961], [2.177, 1.953, 5.36], [1.635, 2.962, 11.894], [8.712, 1.345, 8.068], [6.981, 9.687, 11.276], [7.343, 9.203, 7.007], [6.665, 4.953, 6.467], [5.966, 2.078, 12.901], [1.139, 9.95, 5.88], [5.602, 10.201, 11.962], [4.004, 5.47, 9.617], [8.544, 0.18, 9.191], [5.803, 9.532, 7.399], [6.145, 2.661, 7.938], [0.892, 7.412, 6.619], [7.179, 6.339, 8.626], [7.754, 4.06, 12.7], [1.435, 3.759, 9.398], [9.466, 0.483, 11.946], [2.012, 0.276, 8.855], [4.918, 3.121, 5.622], [3.202, 5.0, 10.956], [10.025, 1.533, 5.778], [1.86, 0.85, 10.315], [9.907, 6.557, 15.452], [5.06, 4.316, 9.373], [3.613, 2.255, 6.133], [4.783, 6.875, 9.72], [8.365, 9.761, 12.18], [1.518, 9.218, 22.966], [8.524, 7.546, 24.096], [-0.215, 5.11, 22.488], [6.808, 3.267, 21.129], [8.541, 2.247, 21.998], [8.089, 8.929, 17.127], [8.533, 4.12, 22.994], [5.038, 2.14, 21.834], [4.945, 6.998, 20.084], [6.774, 6.301, 24.224], [-0.397, 2.732, 16.624], [-0.22, 5.864, 20.574], [5.022, 1.154, 23.671], [3.4, 8.479, 20.729], [4.55, 7.913, 18.42], [5.028, 4.945, 19.27], [3.209, 2.746, 18.218], [3.718, 0.072, 17.971], [3.265, -0.181, 23.503], [6.766, -0.182, 23.515], [5.021, 7.555, 24.09], [3.01, 5.821, 20.407], [3.308, 3.227, 21.398], [1.088, 7.077, 18.452], [1.604, 1.308, 19.949], [3.276, 8.741, 24.806], [8.355, 9.791, 19.942], [8.524, 1.15, 23.686], [-0.217, -0.187, 19.795], [4.785, 1.92, 17.082], [1.366, 8.926, 17.302], [3.284, 5.113, 22.486], [6.92, 5.888, 20.55], [1.523, 1.154, 23.668], [5.135, 0.948, 20.042], [1.513, 6.647, 22.29], [1.143, 2.326, 18.133], [3.283, 0.777, 21.755], [6.482, 9.804, 18.043], [7.025, 7.119, 13.474], [1.547, 2.255, 21.892], [5.035, 4.127, 22.983], [7.664, 2.709, 14.92], [-0.237, -0.184, 23.514], [5.015, 6.646, 22.284], [3.274, 6.299, 24.227], [5.066, 0.468, 15.892], [-0.23, 8.736, 24.815], [9.805, 1.431, 18.729], [8.341, 7.705, 20.497], [6.764, 8.739, 24.815], [3.294, 5.438, 17.185], [1.534, 4.124, 22.985], [-0.225, 6.295, 24.233], [6.925, 0.812, 21.744], [6.789, 5.111, 22.486], [-0.227, 3.2, 21.47], [4.764, 6.973, 15.787], [4.132, 3.357, 15.738], [5.023, 9.219, 22.954], [4.784, 9.139, 16.776], [1.602, 9.375, 19.299], [-0.41, 5.603, 18.567], [8.206, 3.644, 16.58], [3.309, -0.131, 19.879], [1.52, 7.55, 24.095], [7.267, 5.32, 16.103], [6.374, 8.439, 20.567], [-0.363, 0.74, 21.688], [8.527, 6.643, 22.288], [8.518, 9.214, 22.969], [1.544, 7.494, 20.385], [-0.43, 6.079, 13.947], [9.882, 5.332, 16.52], [-0.214, 8.455, 20.835], [3.957, 5.169, 15.512], [6.731, 4.234, 19.302], [1.16, 4.239, 18.734], [3.187, 4.569, 18.834], [1.189, 0.537, 16.931], [2.192, 7.623, 14.653], [8.618, 7.215, 18.605], [6.548, -0.302, 19.867], [6.496, 8.497, 15.855], [2.894, 8.759, 15.919], [8.461, 4.322, 18.637], [9.992, 9.355, 17.853], [5.446, 5.249, 14.394], [6.503, 2.903, 17.707], [1.666, 8.072, 13.027], [0.275, 7.052, 12.601], [2.577, 5.745, 14.517], [8.522, -0.014, 16.026], [9.835, 0.893, 16.738], [6.608, 6.727, 15.07]]}, "run_times": ["melt and quench of 2 cells with the learned potential PET-MAD, 64 runs (167 atoms): 2,090 to 6,713 s each on 4 vCPUs (AMD EPYC, Intel Xeon).", "r²SCAN relaxation, 127 runs (167 atoms): 114 to 1,337 s each on 16 vCPUs (AMD EPYC, Intel Xeon).", "HSE06 single point, 4 runs (167 atoms): 432 to 1,443 s each on 16 vCPUs (AMD EPYC, Intel Xeon)."]}